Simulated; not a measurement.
{"material": "amorphous GeO₂", "defect": "Ru in place of Ge", "method": "These results are calculated by density functional theory, in the hybrid HSE06 unless a key names another functional. The film is modelled by 6 periodic cells, with no surface, which were chosen from 11 for a low energy and a wide gap. First the learned potential PET-MAD-S 1.6 quenched them from the melt at about 60 K/ps, with springs to keep hot anions from pairing. r²SCAN then aged each by keeping whichever of over 100 local disturbances lowered it, and r²SCAN+rVV10 relaxed it to zero stress. Plain r²SCAN then relaxed its atoms once more. Each site is a random Ge atom of a cell. The film only relaxes about the defect, and isn't melted or annealed with it, so an impurity that was there during growth may be bonded otherwise. Our plane-wave PAW DFT code relaxed each charge at fixed volume and spin, first in r²SCAN (500 eV) from distorted starts and from the neighbouring charges' structures, and then in HSE06 (450 eV) from the best of those, at the k-point (¼, ¼, ¼), with Γ too for the band edges. Spin–orbit coupling and zero-point motion are left out. Charged cells have Kumagai and Oba's correction, and vertical levels that of Gake et al., both in our own code, with the film's dielectric constants from perturbation theory in r²SCAN, at Γ in one to three of its cells.", "known_error": "In our tests, mostly on vacancies, H and main-group guests in oxides and nitrides, a site's thermodynamic level in HSE06 moved by 0.05 eV in VASP at the same structures (root mean square), by 0.2 in a cell four times as large, and by 0.2 with 60% more starts, which moved a mean of six sites by 0.1. Most hardly moved, and a few by 1 eV or more. Those starts moved HSE06's vertical levels by 0.4 eV, and formation energies in both HSE06 and r²SCAN by 0.2, apart from two sites in Si₃N₄. Where we compared them, HSE06's gaps of such cells lay from about 1.5 eV under measured ones (SiO₂ and AlN) to about 1 over (Nb₂O₅), so whether a level near an edge is in a real film's gap isn't settled.", "check_against_measurements": "In HSE06, eleven vertical levels in amorphous oxides were 0.9 eV from measured absorption, photoemission and detrapping energies (root mean square), which misses our bar of 0.6, though an absorption also has the attraction that these leave out. The error in a change was 1.2 eV, against 2.1 for predicting none. HSE06's thermodynamic levels in two silicate glasses failed against redox potentials in melts: under 80% of pairs were in order, and changes were worse than predicting none. A melt compensates each charge and these cells don't, and the errors follow the defect's charge, by about 1 eV for each unit.", "definitions": "A level is the Fermi level at which two relaxed charges are equal in energy, whatever barrier lies between them. A vertical level keeps the atoms of its first charge, and has no attraction between electron and hole. Each method's edges are its own highest filled and lowest empty levels of the same cell with nothing added. They can be tail states, and they and the film's own traps can lie on the miscoordinated atoms that a fast quench leaves. U is the level at which a charge gains an electron less that at which it loses one. It is given only at sites where every carrier is on or beside the defect, and the spin on the Ru changes in both steps with no bond between anions made or broken, so its mean needn't be the difference of the mean levels. A carrier counts as spread if under about half of it lies in a sphere of 15 atoms' volume. So small a cell can't hold a shallow, hydrogen-like state. A state with no unpaired electron is spin-restricted. Each method has its own state of each charge, which is the lowest that it found, except that one with a spread carrier has to be 0.7 eV lower to count, and one with a carrier trapped elsewhere 0.5 eV. Charges that weren't tried can be lower, as the film itself can trap further carriers. A bond is any contact within 0.45 Å of the covalent radii's sum that no third atom bridges at over 80°. Formation energies have the Fermi level at the method's own valence edge, and exchange atoms with hcp Ru and Ge. They leave out what the glass itself gained, where undoing the defect shows a gain. If the Ru held all the change, its formal valence would be the charge plus 4. An atom's spin or share is that in its Voronoi cell.", "charges_tried": ["+2", "+1", "0", "−1", "−2"], "site": "3 of 6", "place_angstrom": [1.73, 9.08, 6.42], "bonds_of_the_Ge_that_was_there_in_r2scan": "O at 1.73, O at 1.74, O at 1.75, O at 1.77 Å", "the_host_cells_atoms_by_number_of_bonds_in_r2scan": {"Ge": {"4": 36}, "O": {"2": 72}}, "structure_before_relaxing_made_from_the_r2scan_host": {"lattice_angstrom": [[11.871, 0.337, -0.143], [0.337, 11.503, -0.163], [-0.143, -0.163, 11.832]], "positions_angstrom": {"Ge1": [6.49, 5.72, 2.57], "Ge2": [10.63, 5.95, 10.09], "Ge3": [8.64, 4.11, 6.23], "Ge4": [8.66, 0.97, 2.35], "Ge5": [1.53, 6.76, 9.7], "Ge6": [4.38, 7.47, 6.93], "Ge7": [0.75, 2.35, 8.6], "Ge8": [7.07, 1.89, 9.2], "Ge9": [2.0, 2.02, 1.75], "Ge10": [11.28, 3.76, 1.53], "Ge11": [10.43, 9.79, 6.23], "Ge12": [10.94, 9.11, 3.03], "Ge13": [4.74, 0.14, 9.96], "Ge14": [5.95, 2.52, 6.36], "Ge15": [2.96, 2.74, 10.77], "Ge16": [10.2, 1.43, 7.1], "Ge17": [7.87, 9.61, 2.32], "Ge18": [10.35, 2.69, 4.35], "Ge19": [2.46, -0.08, 8.07], "Ge20": [8.98, 5.79, 0.71], "Ge21": [9.36, 3.16, 10.89], "Ge22": [9.09, 7.11, 7.65], "Ge23": [11.99, 11.28, 1.02], "Ge24": [6.32, 7.17, 9.45], "Ge25": [1.17, 9.81, 10.39], "Ge26": [5.7, 9.36, 11.66], "Ge27": [5.48, 4.32, 10.56], "Ge28": [6.53, 2.87, 1.51], "Ge29": [1.08, 4.96, 7.02], "Ge30": [4.41, 2.28, 3.77], "Ge31": [5.75, 7.99, 4.33], "Ge32": [0.99, 6.77, 4.46], "Ge33": [3.48, 6.62, 2.73], "Ge34": [3.84, 4.47, 5.81], "Ge35": [3.2, 8.12, 0.17], "O36": [11.49, 7.48, 3.33], "O37": [11.06, 1.67, 5.58], "O38": [2.1, 1.61, 7.77], "O39": [6.76, 9.13, 3.55], "O40": [5.52, 8.43, 6.01], "O41": [2.46, 7.19, 1.43], "O42": [9.08, 2.77, 7.31], "O43": [4.82, 8.44, 0.72], "O44": [2.28, 10.72, 6.39], "O45": [10.09, 0.27, 1.73], "O46": [4.38, 3.99, 4.21], "O47": [9.88, 4.24, 5.01], "O48": [7.93, 7.46, 8.9], "O49": [0.08, 3.75, 7.76], "O50": [7.67, 6.58, 1.54], "O51": [3.05, 7.05, 10.5], "O52": [8.33, 4.36, -0.11], "O53": [6.54, 6.42, 4.16], "O54": [0.44, 5.8, 10.69], "O55": [4.79, 3.66, 7.03], "O56": [0.74, 8.33, 9.57], "O57": [7.11, 3.57, 5.57], "O58": [8.68, 1.9, 9.9], "O59": [10.59, 2.71, 0.29], "O60": [4.82, 10.84, 11.33], "O61": [4.43, 10.92, 8.32], "O62": [7.86, 1.84, 1.06], "O63": [2.23, 5.81, 3.68], "O64": [4.19, 7.98, 3.56], "O65": [1.06, 0.57, 1.58], "O66": [0.29, 6.03, 5.89], "O67": [5.19, 6.67, 8.23], "O68": [9.32, 8.48, 6.59], "O69": [6.66, 1.46, 7.54], "O70": [6.44, 0.49, 10.02], "O71": [2.78, 1.84, 3.31], "O72": [0.3, 9.51, 2.17], "O73": [10.33, 5.21, 1.71], "O74": [7.35, 9.62, 0.65], "O75": [1.84, 11.0, 9.33], "O76": [2.95, 8.32, 7.47], "O77": [11.46, 2.91, 3.05], "O78": [10.56, 6.72, 8.52], "O79": [6.13, 5.95, 10.69], "O80": [3.72, 4.3, 10.41], "O81": [9.85, 11.31, 6.92], "O82": [3.98, 1.7, 9.82], "O83": [1.92, 5.91, 8.23], "O84": [11.67, 10.81, 11.13], "O85": [1.7, 8.34, 4.85], "O86": [10.59, 10.02, 4.5], "O87": [3.21, 2.17, 0.51], "O88": [3.9, 6.21, 5.83], "O89": [6.46, 3.53, 9.34], "O90": [1.13, 3.53, 1.41], "O91": [9.57, 6.65, 11.31], "O92": [7.99, 11.25, 2.85], "O93": [11.98, 9.39, 6.93], "O94": [5.69, 3.48, 0.15], "O95": [11.3, 1.53, 8.46], "O96": [8.88, 1.99, 3.73], "O97": [5.07, 1.51, 5.2], "O98": [4.82, 5.72, 2.0], "O99": [5.89, 8.75, 10.04], "O100": [9.41, 8.8, 2.23], "O101": [2.19, 4.01, 6.08], "O102": [1.3, 2.78, 10.2], "O103": [5.44, 1.89, 2.43], "O104": [2.25, 9.48, 11.74], "O105": [10.28, 4.25, 9.87], "O106": [7.13, 4.12, 2.59], "O107": [8.41, 5.7, 6.88], "Ru108": [1.73, 9.08, 6.42]}}, "gap_in_hse06_ev": 5.15, "gap_in_r2scan_ev": 3.84, "levels": [{"charges": "+2/+1", "above_valence_edge_in_hse06_ev": 0.77, "below_conduction_edge_in_hse06_ev": 4.38, "above_valence_edge_in_r2scan_ev": 0.14}, {"charges": "+1/0", "above_valence_edge_in_hse06_ev": 2.33, "below_conduction_edge_in_hse06_ev": 2.82, "above_valence_edge_in_r2scan_ev": 1.76}, {"charges": "0/−1", "above_valence_edge_in_hse06_ev": 4.43, "below_conduction_edge_in_hse06_ev": 0.72, "above_valence_edge_in_r2scan_ev": 3.67}, {"charges": "−1/−2", "above_valence_edge_in_hse06_ev": 5.66, "below_conduction_edge_in_hse06_ev": -0.52, "above_valence_edge_in_r2scan_ev": 4.41, "notes_on_hse06": ["Here it lies above the conduction edge, so charge −2 is at best metastable."]}], "vertical_levels": [{"from_charge": "+2", "to_charge": "+1", "above_valence_edge_in_hse06_ev": 2.04, "below_conduction_edge_in_hse06_ev": 3.11}, {"from_charge": "+1", "to_charge": "+2", "above_valence_edge_in_hse06_ev": -0.74, "below_conduction_edge_in_hse06_ev": 5.89, "notes_on_hse06": ["Here it lies within the valence band."]}, {"from_charge": "+1", "to_charge": "0", "above_valence_edge_in_hse06_ev": 3.32, "below_conduction_edge_in_hse06_ev": 1.83}, {"from_charge": "0", "to_charge": "+1", "above_valence_edge_in_hse06_ev": 1.36, "below_conduction_edge_in_hse06_ev": 3.79}, {"from_charge": "0", "to_charge": "−1", "above_valence_edge_in_hse06_ev": 5.34, "below_conduction_edge_in_hse06_ev": -0.19, "notes_on_hse06": ["Here it lies within the conduction band."]}, {"from_charge": "−1", "to_charge": "0", "above_valence_edge_in_hse06_ev": 3.5, "below_conduction_edge_in_hse06_ev": 1.65}, {"from_charge": "−2", "to_charge": "−1", "above_valence_edge_in_hse06_ev": 4.12, "below_conduction_edge_in_hse06_ev": 1.03}], "u_by_charge_in_hse06_ev": {"+1": 1.56, "0": 2.1, "−1": 1.24}, "states_in_hse06": [{"charge": "+2", "unpaired_electrons": 2, "carriers": "on or beside the defect", "lowest_of_the_charges_tried_at_fermi_levels": "below 0.77 eV", "formation_energy_in_r2scan_ev": 1.58, "correction_included_in_hse06_ev": 1.26, "bonds_of_the_added_Ru": "O at 1.71, O at 1.78, O at 1.80, O at 1.82, O at 2.20 Å", "atoms_with_most_spin": [{"atom": "Ru108", "spin": 1.2}, {"atom": "O85", "spin": 0.32, "from_the_added_atom_angstrom": 1.8, "bonds": "Ru at 1.82, Ge at 1.83 Å"}, {"atom": "O44", "spin": 0.14, "from_the_added_atom_angstrom": 1.7, "bonds": "Ru at 1.71, Ge at 2.07 Å"}, {"atom": "O93", "spin": 0.14, "from_the_added_atom_angstrom": 1.8, "bonds": "Ru at 1.78, Ge at 1.82 Å"}], "other_minima": [{"uncorrected_energy_over_this_in_hse06_ev": 0.37, "unpaired_electrons": 2}, {"uncorrected_energy_over_this_in_hse06_ev": 0.44, "unpaired_electrons": 0}, {"uncorrected_energy_over_this_in_hse06_ev": 0.84, "unpaired_electrons": 4, "carriers": "some trapped elsewhere in the film"}], "unpaired_electrons_tried_in_either_method": [0, 2, 4], "starts": {"HSE06": 4, "r²SCAN": 17}, "largest_force_ev_per_angstrom": 0.046, "relaxed_positions_of_atoms_that_moved_over_0.15_angstrom": {"Ge4": [8.66, 0.96, 2.19], "Ge5": [1.52, 6.56, 9.77], "Ge6": [4.52, 7.34, 6.91], "Ge7": [0.61, 2.42, 8.58], "Ge8": [7.11, 2.03, 9.12], "Ge11": [10.3, 9.87, 6.2], "Ge12": [11.02, 9.26, 3.03], "Ge13": [4.79, 0.07, 10.08], "Ge19": [2.67, 0.22, 8.39], "Ge23": [11.99, 11.37, 0.89], "Ge25": [1.22, 9.65, 10.28], "Ge26": [5.82, 9.21, 11.67], "Ge32": [1.1, 6.93, 4.63], "Ge33": [3.52, 6.79, 2.76], "O36": [11.69, 7.72, 3.45], "O39": [6.96, 9.12, 3.63], "O41": [2.47, 7.39, 1.5], "O44": [2.57, 10.78, 6.44], "O45": [10.01, 0.28, 1.38], "O51": [3.02, 6.8, 10.62], "O55": [4.71, 3.51, 6.97], "O56": [0.8, 8.15, 9.51], "O60": [5.07, 10.77, 11.43], "O61": [4.6, 10.97, 8.32], "O63": [2.3, 6.02, 3.78], "O64": [4.26, 8.12, 3.61], "O65": [1.06, 0.67, 1.33], "O66": [0.33, 6.17, 5.99], "O70": [6.2, 1.01, 10.2], "O72": [0.34, 9.73, 2.2], "O74": [7.47, 9.34, 0.63], "O75": [1.84, 10.46, 8.78], "O76": [3.12, 8.26, 7.61], "O80": [3.82, 3.94, 10.07], "O82": [3.26, 1.06, 10.01], "O84": [11.82, 10.75, 11.01], "O85": [1.84, 8.47, 5.29], "O87": [3.21, 2.37, 0.55], "O89": [6.57, 3.68, 9.26], "O92": [7.96, 11.23, 2.61], "O93": [11.94, 9.63, 6.96], "O96": [8.91, 1.84, 3.66], "O104": [2.5, 9.45, 11.44], "Ru108": [1.84, 9.31, 6.9]}}, {"charge": "+1", "unpaired_electrons": 3, "carriers": "on or beside the defect", "lowest_of_the_charges_tried_at_fermi_levels": "above 0.77 eV and below 2.33 eV", "formation_energy_in_r2scan_ev": 1.71, "correction_included_in_hse06_ev": 0.37, "bonds_of_the_added_Ru": "O at 1.83, O at 1.83, O at 1.85, O at 1.88, O at 2.15, O at 2.25 Å", "atoms_with_most_spin": [{"atom": "Ru108", "spin": 1.95}, {"atom": "O93", "spin": 0.25, "from_the_added_atom_angstrom": 1.9, "bonds": "Ge at 1.75, Ru at 1.85 Å"}, {"atom": "O85", "spin": 0.25, "from_the_added_atom_angstrom": 1.8, "bonds": "Ge at 1.79, Ru at 1.83 Å"}, {"atom": "O44", "spin": 0.22, "from_the_added_atom_angstrom": 1.8, "bonds": "Ge at 1.78, Ru at 1.83 Å"}], "other_minima": [{"uncorrected_energy_over_this_in_hse06_ev": 0.28, "unpaired_electrons": 1}], "unpaired_electrons_tried_in_either_method": [1, 3], "starts": {"HSE06": 2, "r²SCAN": 13}, "largest_force_ev_per_angstrom": 0.028, "relaxed_positions_of_atoms_that_moved_over_0.15_angstrom": {"Ge2": [10.53, 6.07, 10.06], "Ge6": [4.62, 7.47, 6.91], "Ge11": [10.14, 9.77, 6.27], "Ge12": [10.86, 9.22, 3.11], "Ge19": [2.41, -0.12, 8.21], "Ge25": [1.29, 9.94, 10.51], "O36": [11.6, 7.68, 3.39], "O38": [2.03, 1.49, 7.67], "O39": [6.67, 9.14, 3.32], "O43": [4.9, 8.35, 0.62], "O44": [1.77, 10.35, 6.97], "O45": [9.97, 0.37, 1.42], "O48": [8.05, 7.13, 9.09], "O54": [0.36, 6.01, 10.63], "O56": [1.1, 8.6, 9.3], "O59": [10.65, 2.84, 0.21], "O65": [1.03, 0.61, 1.4], "O66": [0.14, 5.77, 5.69], "O67": [5.5, 6.56, 8.08], "O68": [8.94, 8.55, 6.68], "O72": [0.23, 9.77, 2.4], "O74": [7.41, 9.57, 0.51], "O75": [2.0, 11.24, 9.64], "O76": [3.34, 8.35, 7.7], "O83": [1.52, 6.43, 7.95], "O84": [11.69, 10.62, 11.19], "O85": [1.81, 8.08, 5.45], "O86": [10.32, 10.04, 4.56], "O93": [11.57, 8.97, 6.87], "O101": [2.31, 4.08, 6.34], "O104": [2.29, 9.34, 11.78], "Ru108": [1.54, 8.55, 7.2]}}, {"charge": "0", "unpaired_electrons": 2, "carriers": "on or beside the defect", "lowest_of_the_charges_tried_at_fermi_levels": "above 2.33 eV and below 4.43 eV", "formation_energy_in_r2scan_ev": 3.47, "bonds_of_the_added_Ru": "O at 1.87, O at 1.91, O at 1.92, O at 1.92, O at 2.18, O at 2.27 Å", "atoms_with_most_spin": [{"atom": "Ru108", "spin": 1.47}, {"atom": "O93", "spin": 0.19, "from_the_added_atom_angstrom": 1.9, "bonds": "Ge at 1.72, Ru at 1.87 Å"}, {"atom": "O76", "spin": 0.14, "from_the_added_atom_angstrom": 1.9, "bonds": "Ge at 1.71, Ru at 1.91 Å"}], "other_minima": [{"uncorrected_energy_over_this_in_hse06_ev": 0.68, "unpaired_electrons": 4}], "unpaired_electrons_tried_in_either_method": [0, 2, 4], "starts": {"HSE06": 2, "r²SCAN": 16}, "largest_force_ev_per_angstrom": 0.045, "relaxed_positions_of_atoms_that_moved_over_0.15_angstrom": {"Ge2": [10.53, 6.07, 10.06], "Ge6": [4.59, 7.49, 6.92], "Ge11": [10.15, 9.77, 6.28], "Ge19": [2.37, -0.19, 8.12], "Ge25": [1.3, 9.93, 10.51], "Ge26": [5.75, 9.29, 11.53], "O36": [11.59, 7.63, 3.37], "O39": [6.72, 9.13, 3.36], "O43": [4.91, 8.35, 0.61], "O44": [1.84, 10.35, 6.81], "O45": [9.97, 0.39, 1.4], "O48": [8.06, 7.11, 9.09], "O54": [0.35, 5.99, 10.64], "O56": [1.07, 8.57, 9.36], "O59": [10.64, 2.85, 0.2], "O60": [4.83, 10.74, 11.21], "O65": [1.02, 0.61, 1.44], "O66": [0.16, 5.78, 5.7], "O67": [5.53, 6.56, 8.04], "O68": [8.91, 8.56, 6.69], "O72": [0.22, 9.76, 2.4], "O74": [7.4, 9.56, 0.51], "O75": [2.01, 11.21, 9.61], "O76": [3.34, 8.31, 7.74], "O83": [1.53, 6.37, 7.98], "O84": [11.71, 10.64, 11.2], "O85": [1.75, 8.22, 5.35], "O86": [10.29, 10.0, 4.55], "O92": [7.95, 11.23, 2.68], "O93": [11.52, 8.99, 6.96], "O99": [5.96, 8.67, 9.92], "O101": [2.31, 4.07, 6.33], "O105": [10.2, 4.38, 9.82], "Ru108": [1.51, 8.51, 7.23]}}, {"charge": "−1", "unpaired_electrons": 1, "carriers": "on or beside the defect", "lowest_of_the_charges_tried_at_fermi_levels": "above 4.43 eV", "formation_energy_in_r2scan_ev": 7.14, "correction_included_in_hse06_ev": 0.23, "bonds_of_the_added_Ru": "O at 1.95, O at 1.95, O at 1.99, O at 1.99, O at 2.20, O at 2.30 Å", "atoms_with_most_spin": [{"atom": "Ru108", "spin": 0.8}], "other_minima": [{"uncorrected_energy_over_this_in_hse06_ev": 0.4, "unpaired_electrons": 3}, {"uncorrected_energy_over_this_in_hse06_ev": 0.97, "unpaired_electrons": 5}], "unpaired_electrons_tried_in_either_method": [1, 3, 5], "starts": {"HSE06": 3, "r²SCAN": 16}, "largest_force_ev_per_angstrom": 0.039, "relaxed_positions_of_atoms_that_moved_over_0.15_angstrom": {"Ge2": [10.53, 6.08, 10.06], "Ge6": [4.54, 7.55, 6.94], "Ge11": [10.14, 9.73, 6.27], "Ge12": [10.85, 9.17, 3.14], "Ge17": [7.88, 9.54, 2.15], "Ge19": [2.35, -0.26, 8.07], "Ge24": [6.39, 7.01, 9.4], "Ge25": [1.3, 9.9, 10.48], "Ge26": [5.75, 9.25, 11.47], "Ge34": [3.95, 4.56, 5.9], "Ge35": [3.26, 7.98, 0.12], "O36": [11.57, 7.62, 3.4], "O39": [6.73, 9.09, 3.34], "O40": [5.57, 8.54, 5.91], "O41": [2.53, 7.06, 1.37], "O43": [4.9, 8.31, 0.55], "O44": [1.66, 10.4, 6.84], "O45": [9.99, 0.41, 1.38], "O47": [9.88, 4.13, 4.88], "O48": [8.08, 6.98, 9.08], "O54": [0.36, 5.96, 10.63], "O55": [4.93, 3.72, 7.06], "O56": [0.98, 8.55, 9.35], "O59": [10.67, 2.87, 0.16], "O60": [4.83, 10.69, 11.16], "O61": [4.42, 10.99, 8.17], "O66": [0.2, 5.69, 5.65], "O67": [5.55, 6.57, 7.97], "O68": [8.81, 8.63, 6.76], "O72": [0.19, 9.75, 2.42], "O74": [7.39, 9.5, 0.48], "O75": [2.09, 11.16, 9.61], "O76": [3.38, 8.43, 7.8], "O77": [11.37, 2.73, 2.94], "O79": [5.96, 5.91, 10.69], "O83": [1.58, 6.28, 7.97], "O84": [11.72, 10.67, 11.19], "O85": [1.8, 8.18, 5.32], "O86": [10.17, 10.01, 4.52], "O91": [9.64, 6.71, 11.44], "O92": [7.91, 11.2, 2.6], "O93": [11.43, 8.74, 6.75], "O94": [5.62, 3.57, 0.26], "O96": [8.88, 1.78, 3.74], "O99": [6.02, 8.64, 9.87], "O101": [2.36, 4.03, 6.33], "O104": [2.27, 9.32, 11.8], "O105": [10.17, 4.4, 9.79], "O107": [8.62, 5.74, 6.68], "Ru108": [1.48, 8.46, 7.22]}}, {"charge": "−2", "unpaired_electrons": 0, "carriers": "on or beside the defect", "formation_energy_in_r2scan_ev": 11.55, "correction_included_in_hse06_ev": 1.0, "bonds_of_the_added_Ru": "O at 1.89, O at 1.92, O at 1.98, O at 2.04, O at 2.26, Ge at 2.39 Å", "other_minima": [{"uncorrected_energy_over_this_in_hse06_ev": 0.64, "unpaired_electrons": 2, "carriers": "some away from the defect"}, {"uncorrected_energy_over_this_in_hse06_ev": 1.02, "unpaired_electrons": 4, "carriers": "some away from the defect"}], "unpaired_electrons_tried_in_either_method": [0, 2, 4], "starts": {"HSE06": 3, "r²SCAN": 18}, "largest_force_ev_per_angstrom": 0.017, "relaxed_positions_of_atoms_that_moved_over_0.15_angstrom": {"Ge2": [10.65, 6.14, 10.02], "Ge5": [1.48, 7.0, 9.21], "Ge7": [0.82, 2.11, 8.51], "Ge11": [10.04, 9.67, 6.21], "Ge12": [10.81, 9.14, 3.15], "Ge17": [7.84, 9.5, 2.15], "Ge18": [10.24, 2.55, 4.34], "Ge19": [2.42, -0.4, 8.26], "Ge21": [9.41, 3.31, 10.83], "Ge22": [8.93, 7.12, 7.64], "Ge23": [11.99, 11.32, 1.16], "Ge25": [1.14, 9.98, 10.51], "Ge26": [5.62, 9.23, 11.54], "Ge29": [1.14, 4.69, 6.88], "Ge32": [1.01, 6.78, 4.65], "Ge35": [3.05, 7.98, 0.0], "O36": [11.53, 7.61, 3.51], "O37": [10.98, 1.53, 5.54], "O38": [2.15, 1.28, 7.75], "O39": [6.72, 9.11, 3.39], "O40": [5.48, 8.54, 5.87], "O41": [2.46, 6.93, 1.25], "O43": [4.68, 8.34, 0.54], "O44": [1.49, 10.3, 7.23], "O45": [10.11, 0.43, 1.77], "O46": [4.53, 4.0, 4.25], "O48": [7.97, 7.1, 9.1], "O49": [0.17, 3.44, 7.58], "O51": [2.92, 7.18, 10.23], "O54": [0.45, 6.15, 10.41], "O56": [0.62, 8.77, 9.39], "O59": [10.65, 2.86, 0.21], "O64": [4.14, 8.01, 3.4], "O65": [1.11, 0.55, 1.77], "O66": [0.24, 5.62, 5.72], "O67": [5.46, 6.63, 7.96], "O68": [8.7, 8.58, 6.71], "O72": [0.22, 9.63, 2.4], "O74": [7.29, 9.35, 0.51], "O75": [2.21, 11.16, 9.8], "O76": [3.32, 8.52, 7.77], "O77": [11.3, 2.8, 3.01], "O78": [10.46, 6.83, 8.43], "O79": [5.9, 5.95, 10.69], "O83": [1.96, 5.61, 8.1], "O84": [11.67, 10.97, 11.27], "O85": [1.92, 7.96, 5.51], "O86": [10.04, 10.02, 4.46], "O91": [9.71, 6.73, 11.39], "O92": [7.83, 11.19, 2.5], "O93": [11.34, 8.65, 6.51], "O95": [11.3, 1.38, 8.45], "O96": [8.76, 1.81, 3.81], "O101": [2.36, 3.86, 5.95], "O104": [1.99, 9.29, 11.89], "O105": [10.32, 4.42, 9.83], "Ru108": [1.34, 8.41, 7.29]}}]}